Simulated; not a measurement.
{"formula": "Nd3Pt4", "space_group": "R-3", "property": "optical response and colour of a metal", "method": {"name": "r²SCAN", "program": "our DFT code", "known_error": "In our tests on 21 metals, its reflectance near 633 nm missed the measured one by 4 percentage points in the median, but by 19 to 28 in copper, TiN and AuAl₂, and in an earlier test by 38 in VN."}, "notes": ["The spectrum is that of independent particles, without local fields or spin–orbit coupling. The free electrons' damping isn't calculated, but taken as 0.1 eV. The transitions between bands are smeared by 0.1 eV, and their lifetimes, which would smooth peaks and dips, are left out.", "A reflectance is a flat surface's at normal incidence, and the colour is that of its mirror reflection in daylight. They and ε are means over polarisations. The film is free-standing and has that mean ε, and the sunlight is AM1.5G. The sphere is far smaller than the wavelength, and a value for a range is a mean over photon energy.", "The 4f electrons of Nd are held in the core, so every transition from or to them is missing.", "The lowest plasmon is taken as the first energy at which ε₁ rises through zero with an ε₂ under 2, or under 5 if that zero is sharp. The strongest peak of energy loss can lie far higher. Over 8 eV ε₁ often grazes zero, so the plasmon can be many eV wide, and another zero could have counted. Its energy hasn't been tested against measurement.", "The remaining notes are on the crystal's structure and ground state.", "Nd is calculated as trivalent, with its 4f electrons held in the core, so their moment and levels are left out. Its PAW file is pslibrary's, regenerated with an added f projector that was set by agreement with VASP.", "The ground state's values with spin–orbit coupling are our DFT code's without it, plus the changes that VASP finds in r²SCAN, since our DFT code can't add it with our PAW files that hold 4f electrons in the core."], "values": {"unscreened_plasma_energy_of_free_electrons_eV": 2.66, "least_unscreened_plasma_energy_over_polarisations_eV": 2.32, "polarisation_of_plasmon_and_onset": "along c", "lowest_plasmon_eV": 11.89, "interband_onset_eV": null, "reflectance_percent": {"450 nm": 49, "550 nm": 51, "633 nm": 55, "650 nm": 55}, "permittivity_at_633_nm": {"ε1": 1.8, "ε2": 24}, "interband_ε2": {"0.5 eV": 63, "0.75 eV": 37, "1 eV": 33, "1.25 eV": 30, "1.5 eV": 24, "2 eV": 23, "3 eV": 15, "5 eV": 8.2}, "colour_CIELAB": {"L*": 77, "a*": 2, "b*": 3, "C*": 4}, "sunlight_absorbed_by_an_opaque_piece_percent": 45, "daylight_through_a_10_nm_film_percent": 23, "width_of_hyperbolic_range_eV": 0.0, "absorption_of_a_small_sphere_in_water_um2_per_um3": {"400 to 700 nm": 14, "700 to 1350 nm": 4.8}, "mean_interband_ε2_from_800_to_2500_nm": 35}, "structure": {"cell": {"a": 13.659, "c": 5.799}, "sites": [["Nd", "18f", 0.0434, 0.209, 0.2399], ["Pt", "3a", 0, 0, 0], ["Pt", "3b", 0, 0, 0.5], ["Pt", "18f", 0.0552, 0.4454, 0.388]], "relaxed_in": "r²SCAN", "starting_structure": "a calculated one from the Materials Project"}, "ground_state": {"method": "r²SCAN", "program": "our DFT code", "energy_above_hull_meV_per_atom": 11, "magnetic_order_without_4f_moments": "none"}, "notes_on_the_results": {"notes": ["The free electrons' plasma energy is 2.66 eV (2.3 across c and 3.2 along c). The plasmon is given for light polarised along c, where the crystal conducts best. That polarisation's ε₁ first rises through zero at 1.26 eV, but with an ε₂ of 26 that is too damped to count as a plasmon. The lowest zero that is sharp, or has little loss, is the plasmon at 11.89 eV.", "For light polarised along c, the ε₂ of the transitions between bands is already over 1 at 0.3 eV, the lowest energy that is looked at, so no onset is given. A clear window, in which it stays under 1 just above the plasmon, is looked for only where the plasmon lies under 5 eV.", "The absorption of a small sphere of it in water has no strong, clear peak between 0.5 and 5 eV, but rises to 63 μm² per μm³ by 5 eV. The sphere's plasmon needs ε₁ near −3.5 and a small ε₂.", "From 2.66 eV to 3.33 eV, ε₁ is negative for one polarisation and positive for another, and that is the widest of several such stretches. But to count as hyperbolic it has to be larger in size than ε₂ in both, and no such range is 0.05 eV wide. Within that stretch it comes nearest at 2.92 eV, where ε is 2.2 + 15i across c and −2.3 + 16i along c."]}, "run_times": {"this_property": ["Our DFT code, r²SCAN single point with independent-particle optics (14 atoms, 200 k-points, 158 empty bands): 2.2 h on 16 vCPUs (AMD EPYC)."]}}